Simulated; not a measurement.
{"formula": "Ba2Al2O5", "space_group": "Imma", "property": "point defect", "of": {"defect": "Cr on Al's site", "site": ["Al", "4e", 0, 0.25, 0.0748]}, "method": {"name": "r²SCAN supercell at one k-point, searched from several starting structures in PBEsol, relaxed in VASP, given its energies by single points in our DFT code, corrected for its size, and set against HSE06's band edges", "program": "VASP 6.6.1 for the supercells' structures, with our DFT code for their energies, our DFT code for the band edges and the permittivity, our DFT code for the search for higher spins, and pydefect 0.10.1 for the correction", "known_error": "Twenty-nine levels of Ti to Cu, nearly all in tetrahedral semiconductors, were 0.2 eV from measured ones on average, but both in gaps of over 3.5 eV were 0.8 too high; formation energies were 0.5 eV off for Schottky and Frenkel pairs, nearly all in halides, and a like calculation of neutral oxygen vacancies was 0.8 eV off. All those tests but the oxygen vacancies' had VASP's energies for the supercells, and not our DFT code's. For those energies the cells weren't relaxed again in our DFT code, which would usually change the energies only slightly. A capture's relaxation and emission peak are more sensitive to that."}, "notes": ["Charges from +3 to −3 were calculated, in a supercell of 90 atoms whose images lie 11.7 Å apart. There, at one mean-value k-point, away from Γ, VASP relaxed 42 defect structures with PBEsol, and then, with r²SCAN, the best at each charge that the defect held. A relaxation stops, often at its first step in the second functional, once it is predicted to gain under 4 meV more in the first or 8 meV in the second, and that gain is counted. One that runs out of steps may have up to 50 meV left. The size correction (after Kumagai and Oba) uses a static permittivity of 20 to 25 by axis.", "The remaining notes are on the crystal's structure and ground state.", "The gap in r²SCAN is typically 20 to 30% too narrow, by our tests."], "caution": "Some of these results are doubtful; see the notes after them.", "values": {"host_band_gap_eV": 4.16, "stable_charges": null, "transition_levels": [{"charges": "+3/+2", "above_valence_band_eV": null, "below_conduction_band_eV": null}, {"charges": "+2/+1", "above_valence_band_eV": 1.58, "below_conduction_band_eV": 2.59}, {"charges": "+1/0", "above_valence_band_eV": 2.34, "below_conduction_band_eV": 1.82}, {"charges": "0/-1", "above_valence_band_eV": 3.05, "below_conduction_band_eV": 1.11}, {"charges": "-1/-2", "above_valence_band_eV": 3.46, "below_conduction_band_eV": 0.7}], "formation_energy_with_fermi_level_at_valence_band_top_eV": {"+3": null, "+2": -3.12, "+1": -1.54, "0": 0.8, "-1": 3.85, "-2": 7.31, "-3": 11.69}, "formation_energy_with_fermi_level_in_mid_gap_eV": 0.54, "growth_for_these_energies": {"favours_the_defect": "most", "chemical_potentials_from_elements_at_0_K_eV": {"Cr": 0.0, "Al": -2.47}, "in_equilibrium_with": ["the phases into which the crystal would decompose, in its place", "solid Ba₃Al₄O₉ (structure by analogy)", "solid Ba₄Al₂O₇ from the Materials Project", "solid BaCr₂O₄ from the Materials Project"]}, "unpaired_electrons": {"+3": null, "+2": 1, "+1": 2, "0": 3, "-1": 4, "-2": 5}, "capture_of_a_carrier": {"charge_before": 0, "captures": "hole", "zero_phonon_line_eV": 2.34, "relaxation_energy_eV": null, "mean_phonon_energy_meV": null, "huang_rhys_factor": null, "classical_barrier_to_nonradiative_capture_eV": null, "emission_peak_if_radiative_eV": null, "emission_width_at_300_K_eV": null}}, "structure": {"cell": {"a": 5.687, "b": 14.811, "c": 5.812}, "sites": [["Ba", "8h", 0, 0.1184, 0.5072], ["Al", "4a", 0, 0, 0], ["Al", "4e", 0, 0.25, 0.0748], ["O", "4c", 0.25, 0.25, 0.25], ["O", "8g", 0.25, 0.0063, 0.25], ["O", "8h", 0, 0.1399, 0.9576]], "relaxed_in": "r²SCAN", "starting_structure": "a guess, made by putting other elements into a known structure and scaling its cell"}, "ground_state": {"method": "r²SCAN", "program": "our DFT code", "energy_above_hull_meV_per_atom": 141, "magnetic_order": "none"}, "notes_on_the_results": {"notes": ["The perfect crystal gains by a distortion that a defect or a carrier set off in another calculation, so it is probably unstable at 0 K, and these numbers are for the undistorted form.", "Aligned by the mean electrostatic potential, HSE06's valence-band top lies 0.81 eV below r²SCAN's, and its conduction-band bottom 0.21 eV above r²SCAN's, whose gap is 3.14 eV with the supercell's settings. Unless it is said below, a deep level stays put while those edges move, so its depth changes by that edge's shift.", "The formation energies and levels are from single points in our DFT code with r²SCAN, at the same k-point, on the structures that VASP relaxed: the perfect cell's and the defect's at charges of +3, +2, +1, 0, −1, −2 and −3. The elements' energies are our DFT code's too, as the chemical potentials are. The structures, the spins, the orbitals that decide which states count and the relaxation that follows a capture are VASP's. So are r²SCAN's own gap and band edges above.", "At a charge of +3, it has 4 O at 1.61 to 1.67 Å, where Al had 4 O at 1.76 Å. At a charge of +2, with one unpaired electron and 86% of the atoms' spin on one Cr, it has 4 O at 1.64 to 1.73 Å, where Al had 4 O at 1.76 Å. At a charge of +1, with two unpaired electrons and 92% of the atoms' spin on one Cr, it has 4 O at 1.73 to 1.77 Å, where Al had 4 O at 1.76 Å. At a charge of 0, with three unpaired electrons and 93% of the atoms' spin on one Cr, it has 4 O at 1.82 to 1.91 Å, where Al had 4 O at 1.76 Å. At a charge of −1, with four unpaired electrons and 93% of the atoms' spin on one Cr, it has 4 O at 1.91 to 1.97 Å, where Al had 4 O at 1.76 Å, and lies 0.3 Å off the site.", "These energies put the crystal 141 meV per atom above its competing phases of other formulas, so it is taken as level with them, which narrows the chemical potentials' range or fixes them.", "Where a closed shell's last filled and first empty orbitals lay close in energy and were at least partly localised, our DFT code relaxed it in r²SCAN both without spin and as a triplet. For the charge of +3, where they lay 0.25 eV apart, the triplet puts a hole into the valence band, and so isn't counted as a state of the defect; its total energy is 0.11 eV higher than the closed shell's. With the true, wider gap the defect might hold such a triplet, so the spin at +3 is unsure in r²SCAN. No state with opposed spins and no net moment was sought.", "At a charge of 0 the defect can capture a hole from the valence-band top, which frees 2.34 eV. The energy that the atoms then give to phonons is uncertain, since before they move the captured carrier may lie partly in a band, so it isn't given, and nor is what follows from it. Any error in HSE06's gap passes into these energies. Transitions within Cr's own d or f shells weren't calculated.", "At a charge of −1 at least one starting structure didn't settle, or rearranged the whole cell, and is left out. It didn't settle on every site, so a lower one may have been missed. Where Cr has a partly filled d or f shell, its levels are less sure, since r²SCAN misplaces such a shell.", "This method gives each carrier all of its band edge's move from r²SCAN to HSE06, or none of it, though a carrier may really take a part. Carriers that several atoms near the defect share are given none, which may leave the calculated state too low at a charge of +3 and +2. So the energy at a charge of +3 turns on that, and isn't settled. That leaves the list of stable charges and the level (+3/+2) unsettled.", "These numbers aren't settled, and are only for information. The charges that came out stable are +3, +2, +1, 0, −1 and −2. With the Fermi level at the valence-band top, the formation energy came out at −3.48 eV at a charge of +3. Counted from the valence-band top, the runs put the level (+3/+2) at 0.36 eV.", "O₂ is taken as no richer than at 1000 K and 1 bar, and all else is at 0 K. With the Fermi level less than 1.56 eV above the valence-band top, or less than 0.51 eV below the conduction-band bottom, its energy is below zero, so it would form until it had pushed the Fermi level back. No growth is in equilibrium with so unstable a crystal. Its own atoms' chemical potentials are on average 0.14 eV higher than those that are used, and one element's may be many times that, which would shift the formation energies, but not the levels.", "Its structure at a charge of −2 isn't described here, and may differ by bonds that are broken or made. Only the nearest neighbours are listed, so longer bonds may be left out. HSE06 often makes so wide a gap too narrow, by a few tenths of an eV or, in the widest, by over 2 eV, so levels may lie further from one edge or both than is given, and one just inside the true gap may be missed. The edges' error also passes into the formation energies of charged states, and of those with a shallow or localised carrier.", "The remaining notes are on the crystal's structure and ground state.", "The crystal's relaxation began in space group Ima2 with 18 atoms in the primitive cell, and ended within 0.03 Å of the higher symmetry of space group Imma."]}, "run_times": {"this_property": ["Our DFT code, r²SCAN single point, 9 runs: from 5 s (18 atoms, 36 k-points) to 2.8 min (90 atoms, 1 k-point, spin-polarised, charged cell) on 4 vCPUs, summing to 16 min.", "Our DFT code, HSE06 single point with band energies (18 atoms, 32 k-points, bands at 1 k-point): 53 s on 16 vCPUs (AMD EPYC).", "Our DFT code, r²SCAN single point with band energies (18 atoms, 75 k-points, bands at 4 k-points): 8 s on 4 vCPUs (AMD EPYC).", "Our DFT code, r²SCAN DFPT Γ-point phonons, permittivity and Born charges with their ground state (18 atoms, 36 k-points, further k-points of its own for the field's response): 25 s on 16 vCPUs (AMD EPYC).", "pydefect, finite-size charge corrections, 44 runs: 1 to 3 s each on 4 vCPUs, summing to 1.9 min.", "Our DFT code, r²SCAN relaxation of a supercell's atoms, to compare its spins, 2 runs (90 atoms, 1 k-point): 2.4 min (3 steps) and 6.3 min (spin-polarised, 4 steps) on 4 vCPUs (Intel Xeon).", "Its runs, timed or not, include those on the perfect crystal, and any on an element, but not those behind its hull of competing phases."]}}